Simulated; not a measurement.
{"material": "amorphous Sb₄₅Ge₁₈S₃₁Se₆", "family": "infrared chalcogenide glasses", "design": {"base": "Sb", "second": "S", "second_percent": 31, "third": "Ge", "third_percent": 18, "fourth": "Se", "fourth_percent": 6}, "nominal_atomic_percent": {"Ge": 18.0, "S": 31.0, "Sb": 45.0, "Se": 6.0}, "method": "One cell of this glass, which learned potentials quenched from the melt and DFT then relaxed. One cell's values scatter about the glass's. The melts were cooled under a load, which was chosen to bring six trial glasses near their measured densities. So fast a quench leaves more disorder than a real glass has, and the composition may really crystallise or unmix. VASP then calculated the cells in r²SCAN+rVV10 at one k-point, without spin. A cell counts as relaxed if no force is over 0.15 eV/Å. A learned potential proposes how the ions follow a strain or a field, and directions in which it slides are pinned. That can leave one cell's modulus a fifth too high. The moduli are Voigt's averages, an upper bound. Neighbours are counted within 0.4 Å of the sum of their covalent radii but not across four-membered rings, and their means are over the atoms. The mean bond length averages each kind of bond's median. The formation energy is from the elements' crystals and molecules, whose runs had their own cutoff and k-meshes, with no correction. The electrons' responses are plain r²SCAN's. The spectrum is of independent electrons on a finer mesh, with the empty bands raised by HSE06's shift. Tauc's line is fitted where α is 100,000 to 400,000 per cm. The index is at 1550 nm, from that spectrum alone. The index leaves out the defects' absorption, below the Tauc gap or under 0.25 eV in r²SCAN. A nearly gapless cell's index can be a fifth from the others'.", "check_against_measurements": {"summary": "Against measurements on chalcogenide films and glasses, this method's mean error, and its root-mean-square error in a change, were: density 3% low and 4% (32 cases, and 1 with no value); Young's modulus 14% low and 20% (32 cases); index 7% high and 11% (18 cases); dielectric constant κ 4% high and 24% (8 cases, and 2 with no value); Tauc gap 22% low and 29% (27 cases). Over amorphous materials of all sorts, they were 1% high and 2% for 50 bond lengths, and 1% high and 13% for 53 coordination numbers. Between like materials the Tauc gap did no better than predicting no change. There were too few cases to judge dielectric constant κ. No formation energy or thermal conductivity was compared.", "properties": {"density": {"bar": "met", "least_change_taken_as_resolved": "10%"}, "Young's modulus": {"bar": "missed, with an error in a change of 20%, against a bar of 13% and 44% for predicting no change", "least_change_taken_as_resolved": "22%"}, "refractive index": {"bar": "missed, with an error in a change of 11%, against a bar of 3.5% and 22% for predicting no change", "least_change_taken_as_resolved": "13%"}, "mean bond length": {"bar": "missed, with an error in a change of 2.7% among films, against a bar of 2% and 22% for predicting no change", "least_change_taken_as_resolved": "4%"}, "mean coordination number": {"bar": "missed, with an error in a change of 13% (15% among films), against a bar of 10% and 69% for predicting no change", "least_change_taken_as_resolved": "17%"}}, "failed": {"Tauc gap, between like materials": "an error in a change of 29%, against a bar of 9% and 24% for predicting no change"}}, "atoms_in_the_cell": {"Ge": 18, "S": 30, "Sb": 44, "Se": 6}, "density_g_per_cm3": 4.843, "youngs_modulus_gpa": 30.497, "mean_coordination": 2.837, "mean_bond_length_angstrom": 2.591, "formation_energy_ev_per_atom": -0.066, "refractive_index": 4.166, "tauc_gap_ev": 0.51, "bulk_modulus_gpa": 22.422, "shear_modulus_gpa": 11.975, "hse06_gap_between_levels_at_gamma_ev": 0.603, "failures": ["It gave no response to a field. Its ε∞ was very uneven or far too large, as a level in the gap can make it, and is left out."], "structure_from_the_learned_potential": {"cubic_cell_side_angstrom": 13.935, "positions_angstrom": {"Ge": [[6.877, 10.859, 2.341], [0.773, 2.303, 13.653], [4.777, 4.468, 12.117], [7.359, 3.381, 3.454], [4.854, 4.352, 7.44], [6.514, 0.269, 11.228], [3.177, 3.103, 13.666], [2.147, 6.288, 13.845], [10.595, 10.855, 1.51], [12.545, 6.25, 13.091], [5.272, 4.853, 2.611], [0.061, 3.249, 2.02], [1.292, 6.857, 3.586], [4.121, 2.027, 9.539], [8.837, 11.774, 11.292], [7.532, 11.244, 4.71], [6.468, 2.393, 0.311], [11.99, 0.716, 0.867]], "S": [[6.637, 13.054, 1.939], [0.636, 5.501, 12.396], [12.057, 10.024, 0.06], [9.143, 7.052, 0.27], [2.545, 3.457, 10.22], [10.98, 10.108, 3.542], [1.724, 9.022, 11.91], [6.213, 4.635, 0.345], [8.537, 10.158, 0.9], [11.933, 2.14, 2.635], [12.643, 5.548, 7.007], [6.297, 7.101, 2.861], [4.482, 1.569, 0.848], [7.427, 2.046, 12.246], [3.729, 11.599, 0.049], [1.442, 2.103, 3.416], [2.596, 4.615, 1.379], [5.912, 3.257, 9.088], [1.387, 12.507, 11.144], [10.39, 13.055, 1.161], [10.774, 13.602, 5.8], [9.578, 3.203, 7.2], [11.759, 4.388, 0.141], [3.954, 6.556, 12.589], [7.276, 0.377, 9.148], [8.093, 1.977, 1.734], [10.434, 9.791, 9.204], [13.011, 12.055, 8.222], [4.316, 0.682, 11.308], [6.875, 12.296, 12.277]], "Sb": [[12.515, 7.871, 1.305], [1.965, 10.002, 7.678], [3.854, 2.448, 5.842], [11.195, 12.912, 11.874], [13.417, 1.952, 6.987], [12.95, 4.102, 9.652], [11.518, 3.721, 5.742], [12.104, 7.955, 6.763], [9.447, 9.179, 11.411], [5.136, 11.876, 5.587], [10.344, 2.867, 9.513], [8.777, 7.392, 2.685], [11.573, 11.327, 6.128], [1.45, 8.352, 1.395], [7.116, 8.038, 10.179], [3.224, 11.832, 9.664], [12.666, 10.412, 10.089], [0.088, 8.149, 8.971], [13.435, 1.819, 11.351], [11.459, 6.438, 10.671], [8.911, 13.496, 4.058], [5.731, 7.856, 5.424], [4.115, 8.233, 8.273], [2.532, 12.533, 2.805], [13.62, 0.612, 4.373], [8.928, 4.995, 10.862], [3.555, 10.098, 3.84], [7.282, 1.495, 5.439], [10.886, 1.733, 12.601], [6.971, 5.453, 6.341], [6.475, 10.095, 8.243], [11.323, 13.861, 9.143], [5.136, 0.113, 3.706], [8.259, 9.15, 6.144], [8.765, 6.541, 8.393], [1.406, 11.103, 13.181], [13.542, 11.247, 4.01], [2.481, 5.221, 8.438], [0.508, 8.764, 5.263], [8.74, 12.34, 8.712], [9.315, 4.592, 0.322], [4.763, 9.594, 1.229], [4.007, 9.419, 11.024], [1.396, 3.923, 6.022]], "Se": [[0.312, 0.031, 0.577], [1.61, 12.778, 5.316], [13.38, 5.316, 3.185], [9.428, 4.828, 3.096], [3.473, 0.701, 7.723], [3.181, 6.085, 4.754]]}}, "structure_relaxed_by_dft": {"cubic_cell_side_angstrom": 14.056, "positions_angstrom": {"Ge": [[7.002, 10.985, 2.406], [0.763, 2.279, 13.85], [4.564, 4.329, 12.007], [7.336, 3.279, 3.49], [4.892, 4.445, 7.546], [6.517, 0.292, 11.33], [3.148, 3.112, 13.759], [2.175, 6.323, 13.822], [10.757, 10.909, 1.58], [12.617, 6.281, 13.25], [5.323, 4.876, 2.547], [14.051, 3.236, 2.059], [1.366, 6.826, 3.499], [4.152, 2.041, 9.577], [8.826, 11.893, 11.369], [7.625, 11.379, 4.784], [6.506, 2.505, 0.242], [12.158, 0.641, 0.916]], "S": [[6.673, 13.159, 1.913], [0.561, 5.541, 12.482], [12.176, 10.072, 0.076], [9.233, 7.082, 0.344], [2.619, 3.53, 10.34], [11.131, 10.117, 3.602], [1.808, 9.096, 11.848], [6.314, 4.731, 0.304], [8.67, 10.245, 0.981], [12.039, 2.149, 2.602], [12.63, 5.652, 7.332], [6.383, 7.125, 2.927], [4.529, 1.62, 0.773], [7.489, 2.075, 12.311], [3.897, 11.534, 14.026], [1.49, 2.178, 3.427], [2.682, 4.709, 1.287], [5.963, 3.263, 9.14], [1.39, 12.608, 11.394], [10.552, 13.124, 1.291], [10.946, 13.733, 5.88], [9.728, 3.271, 7.339], [11.845, 4.402, 0.156], [3.89, 6.483, 12.413], [7.207, 0.318, 9.219], [8.072, 1.956, 1.721], [10.516, 9.873, 9.276], [13.066, 12.215, 8.333], [4.308, 0.748, 11.401], [6.879, 12.432, 12.384]], "Sb": [[12.686, 7.933, 1.322], [1.896, 10.387, 7.698], [3.792, 2.634, 5.882], [11.233, 12.972, 11.94], [13.774, 2.058, 7.192], [12.948, 4.075, 9.866], [11.731, 3.769, 5.974], [12.211, 7.987, 6.571], [9.451, 9.287, 11.471], [5.269, 12.131, 5.648], [10.323, 2.852, 9.696], [8.896, 7.392, 2.755], [11.679, 11.436, 6.264], [1.501, 8.352, 1.316], [7.142, 8.091, 10.214], [3.136, 12.031, 9.774], [12.754, 10.497, 10.162], [0.038, 8.381, 8.803], [13.578, 1.787, 11.516], [11.587, 6.517, 10.819], [9.014, 13.667, 4.2], [5.762, 7.844, 5.435], [4.013, 8.506, 8.243], [2.565, 12.456, 2.714], [13.91, 0.697, 4.565], [9.056, 5.121, 10.989], [3.733, 10.206, 4.019], [7.254, 1.457, 5.502], [11.016, 1.619, 12.765], [7.082, 5.459, 6.435], [6.506, 10.206, 8.304], [11.31, 14.01, 9.217], [5.118, 0.115, 3.605], [8.249, 9.221, 6.206], [8.838, 6.582, 8.464], [1.529, 11.062, 13.341], [13.644, 11.182, 4.079], [2.607, 5.446, 8.651], [0.664, 8.704, 5.271], [8.754, 12.475, 8.769], [9.381, 4.599, 0.421], [4.872, 9.628, 1.385], [4.066, 9.592, 10.999], [1.419, 4.23, 6.238]], "Se": [[0.388, 0.001, 0.66], [1.662, 12.902, 5.221], [13.523, 5.348, 3.202], [9.447, 4.827, 3.17], [3.37, 0.818, 7.739], [3.313, 6.061, 4.607]]}}, "run_times": ["melt and quench on a learned NEP in LAMMPS, and an anneal on PET-MAD-S 1.6, 6 runs (98 to 102 atoms): 1,032 to 1,247 s each on 4 vCPUs (AMD EPYC).", "r²SCAN+rVV10 relaxation in VASP, 6 runs (98 to 102 atoms): 370 to 1,856 s each on 16 vCPUs (AMD EPYC, Intel Xeon).", "r²SCAN response to a field in VASP, 3 runs (98 to 102 atoms): 1,560 to 8,437 s each on 16 vCPUs (AMD EPYC, Intel Xeon).", "r²SCAN+rVV10 force constants in VASP, 3 runs (98 to 102 atoms): 547 to 672 s each on 16 vCPUs (AMD EPYC, Intel Xeon).", "r²SCAN+rVV10 elastic constants in VASP, 6 runs (98 to 102 atoms): 800 to 1,206 s each on 16 vCPUs (AMD EPYC, Intel Xeon).", "HSE06 levels in VASP, 4 runs (98 to 102 atoms): 152 to 298 s each on 16 vCPUs (AMD EPYC, Intel Xeon).", "r²SCAN optical spectrum in VASP, 4 runs (98 to 102 atoms): 427 to 944 s each on 16 vCPUs (AMD EPYC).", "r²SCAN response to a field in VASP, with no result: 3,586 s on 16 vCPUs (Intel Xeon)."]}